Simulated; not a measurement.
{"formula": "BaGaAlS4", "space_group": "P4/nbm", "property": "band gap", "method": {"name": "HSE06, without phonons or spin–orbit coupling, but for the values that name the coupling", "program": "dft", "known_error": "In our tests on 150 semiconductors to which it gave 1 to 4 eV, HSE06 missed the measured gap by 0.3 eV on average, and was up to about 1 eV too narrow in ionic ones."}, "structure": {"origin_choice": 2, "cell": {"a": 7.745, "c": 5.927}, "sites": [["Ba", "2a", 0.25, 0.25, 0], ["Ga", "2d", 0.75, 0.25, 0.5], ["Al", "2c", 0.75, 0.25, 0], ["S", "8m", 0.0925, 0.9075, 0.2464]], "relaxed_in": "r²SCAN+rVV10", "starting_structure": "a calculated one, made by putting other elements into a structure from the Materials Project or the Crystallography Open Database and relaxing it with the learned potential PET-OMat"}, "values": {"band_gap_eV": 3.81, "gap_type": "indirect", "valence_top_at": "Γ", "conduction_bottom_at": "Z", "least_direct_gap_eV": 4.18, "least_direct_gap_at": "Γ", "band_gap_with_spin_orbit_eV": 3.77}, "ground_state": {"method": "r²SCAN+rVV10", "program": "dft", "energy_above_hull_meV_per_atom": 12, "band_gap_eV": 3.17, "magnetic_order": "none"}, "notes_on_the_results": {"notes": ["The gap with spin–orbit coupling is HSE06's, less the 0.04 eV that the coupling takes from the gap in r²SCAN on this structure."]}, "run_times": {"this_property": ["HSE06 single point (14 atoms, 16 k-points): 10 s on 16 vCPUs (AMD EPYC).", "r²SCAN single point, 2 runs (14 atoms): 9 s (36 k-points) and 15 s (175 k-points) on 4 vCPUs (AMD EPYC).", "r²SCAN single point with band energies, 2 runs (14 atoms, 36 k-points): 8 s (bands at 6 k-points) and 16 s (bands at 36 k-points) on 4 vCPUs (AMD EPYC).", "r²SCAN+SOC single point with band energies (14 atoms, 36 k-points, with a search for the band edges over many further k-points): 18 s on 16 vCPUs (AMD EPYC).", "Together these used 11 vCPU-minutes.", "Of these, the runs added for a study of the band edges with spin–orbit coupling (methods run: r²SCAN, r²SCAN+SOC) used 8.0 vCPU-minutes.", "A calculation may also rest on runs that weren't added for it."]}}